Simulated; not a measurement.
{"formula": "La2Ni4RhSi3", "space_group": "P-4m2", "property": "Bader charges", "method": {"name": "r²SCAN, with Bader's analysis of the density", "program": "our DFT code", "known_error": "In our tests on over 100 crystals, our DFT code's and VASP's mean charges of an element differed by 0.01 e in the median, and by about 0.3 e at most, in perchlorates, where our DFT code's match a calculation with all the electrons."}, "notes": ["Sites are numbered by element in the order of the structure's list, and are given only where an element's atoms differ by 0.05 e or more.", "A Bader charge is not an oxidation state: in a salt it's usually smaller, and in an alloy it also counts how the atoms share the space.", "Our own script averages the atoms' charges, and gives any maximum of the density on a bond between two like atoms of a non-metal or metalloid to those atoms.", "Electrons between the atoms, as in an electride, count as an atom's unless the density has a maximum there."], "values": {"mean_charges_e": {"La": 1.53, "Ni": -0.5, "Rh": -0.6, "Si": -0.16}, "charges_of_unlike_sites_e": {"Ni1": -0.52, "Ni2": -0.52, "Ni3": -0.47}, "mean_basin_volumes_Å3": {"La": 19.6, "Ni": 14.2, "Rh": 18.1, "Si": 16.0}}, "structure": {"cell": {"a": 4.052, "c": 9.88}, "sites": [["La", "2g", 0, 0.5, 0.2522], ["Ni", "1a", 0, 0, 0], ["Ni", "1b", 0.5, 0.5, 0], ["Ni", "2g", 0, 0.5, 0.641], ["Rh", "1c", 0.5, 0.5, 0.5], ["Si", "1d", 0, 0, 0.5], ["Si", "2g", 0, 0.5, 0.8829]], "relaxed_in": "r²SCAN", "starting_structure": "a calculated one from the Alexandria database"}, "ground_state": {"method": "r²SCAN", "program": "our DFT code", "energy_above_hull_meV_per_atom": 126, "magnetic_order": "none"}, "run_times": {"this_property": ["Our DFT code, r²SCAN single point with Bader charges (10 atoms, 576 k-points): 70 s on 4 vCPUs (Intel Xeon)."]}}